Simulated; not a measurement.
{"formula": "TbPtSb", "space_group": "F-43m", "property": "lattice thermal conductivity", "of": {"temperature_K": 300}, "method": {"name": "the phonons' Boltzmann equation with three-phonon, four-phonon and isotope scattering, and wave-like tunnelling between branches, on forces from r²SCAN", "program": "Our DFT code, phono3py 4.13 and FourPhonon 1.3, with our own scripts for the force constants", "known_error": "In our test of r²SCAN near 300 K on 44 crystals that are bonded in three dimensions, it lay typically 13% above single crystals' measured values and 50% above polycrystals', and one in ten was off by a factor of 2."}, "notes": ["The crystal is taken as perfectly ordered, and any mixing of its elements on one kind of site, as in a solid solution, would usually lower the conductivity, and greatly if their masses differ widely.", "The conductivity is a mean over directions, for the perfect lattice as it is at 0 K, whether or not that survives to this temperature.", "The force constants were fitted to the forces in 78 randomly displaced supercells, with Born charges found by perturbation theory in our DFT code with r²SCAN.", "The strongest bonds set the cubic forces' share, which says little of a loosely held atom.", "The carriers' medians are weighted by the heat that each mode carries, and that of the free path needn't be the product of the other two. These medians follow whichever modes still carry the heat, so more scattering can raise them.", "Branches are counted from the lowest at each wavevector.", "The phonons' mesh has 4,913 wavevectors, and a listed mode's share of the heat is that of all its equivalent wavevectors together. The modes nearest Γ also stand for the longer waves that the mesh misses, so their shares, and those of the lowest frequencies, depend on the mesh.", "Tunnelling between branches is in the conductivity, and is left out of the shares of the heat and of the medians.", "The grains' walls are taken to scatter every phonon.", "The 4f levels of Tb, which scatter phonons and hold heat in a real crystal, are left out.", "Wavevectors q are in the reciprocal axes of the conventional cell.", "Our tests of these vibrations against measurement had no crystal with a partly filled 4f shell in the core.", "The values leave out spin–orbit coupling.", "The remaining notes are on the crystal's structure and ground state.", "Tb is calculated as trivalent, with its 4f electrons held in the core, so their moment and levels are left out. Its PAW file is pslibrary's, regenerated with an added f projector that was set by agreement with VASP.", "The ground state's band edges weren't searched for again with spin–orbit coupling, so its gap with that may be too wide. The ground state's two gaps alone don't show whether spin–orbit coupling has inverted the bands.", "With spin–orbit coupling a gap in r²SCAN is usually too narrow, unless the bands are inverted, so it needn't be nearer the real one than the gap without.", "The ground state's values with spin–orbit coupling are our DFT code's without it, plus the changes that VASP finds in r²SCAN, since our DFT code can't add it with our PAW files that hold 4f electrons in the core."], "caution": "The crystal's structure or ground state is in some doubt; see the notes after the results.", "structure": {"cell": {"a": 6.59}, "sites": [["Tb", "4a", 0, 0, 0], ["Pt", "4c", 0.25, 0.25, 0.25], ["Sb", "4b", 0.5, 0.5, 0.5]], "relaxed_in": "r²SCAN", "starting_structure": "a calculated one from the Materials Project"}, "values": {"conductivity_W_per_m_K": 5.0, "isotopically_pure_conductivity_W_per_m_K": 5.0, "conductivity_in_100_nm_grains_W_per_m_K": 3.4, "frequency_below_which_heat_is_carried_in_100_nm_grains_cm-1": {"50%": 70, "90%": 147}, "percent_of_heat_by_the_lowest_three_branches_in_100_nm_grains": 59, "lattice_thermal_diffusivity_mm2_per_s": 3.0, "isochoric_heat_capacity_MJ_per_m3_K": 1.69, "heat_carriers": {"median_free_path_nm": 22, "median_speed_km_per_s": 1.8, "median_lifetime_ps": 11, "percent_of_heat_capacity_that_carries_half_the_heat": 2.6}, "frequency_below_which_heat_is_carried_cm-1": {"50%": 52, "90%": 141}, "percent_of_heat_by_frequency_cm-1": {"0 to 20": 12, "20 to 40": 26, "40 to 60": 19, "60 to 80": 10, "80 to 100": 4, "100 to 120": 11, "120 to 140": 9, "140 to 160": 9, "over 160": 2}, "percent_of_heat_by_branch": {"1": 21, "2": 19, "3": 30, "4": 7, "5": 6, "6": 7, "7 to 9": 10}, "modes_that_carry_the_most_heat": [{"branch": 3, "at": "q = (2/17, 0, 0)", "equivalent_wavevectors": 6, "frequency_cm-1": 24, "speed_km_per_s": 3.9, "lifetime_ps": 130, "percent_of_heat": 4.9}, {"branch": 3, "at": "q = (1/17, 1/17, 1/17)", "equivalent_wavevectors": 8, "frequency_cm-1": 21, "speed_km_per_s": 4.0, "lifetime_ps": 69, "percent_of_heat": 3.7}, {"branch": 3, "at": "q = (3/17, 1/17, 1/17)", "equivalent_wavevectors": 24, "frequency_cm-1": 39, "speed_km_per_s": 3.7, "lifetime_ps": 34, "percent_of_heat": 3.4}, {"branch": 2, "at": "q = (1/17, 1/17, 1/17)", "equivalent_wavevectors": 8, "frequency_cm-1": 11, "speed_km_per_s": 2.1, "lifetime_ps": 170, "percent_of_heat": 2.7}, {"branch": 1, "at": "q = (1/17, 1/17, 1/17)", "equivalent_wavevectors": 8, "frequency_cm-1": 11, "speed_km_per_s": 2.1, "lifetime_ps": 170, "percent_of_heat": 2.7}, {"branch": 1, "at": "q = (2/17, 2/17, 0)", "equivalent_wavevectors": 12, "frequency_cm-1": 18, "speed_km_per_s": 2.1, "lifetime_ps": 120, "percent_of_heat": 2.2}, {"branch": 3, "at": "q = (2/17, 2/17, 0)", "equivalent_wavevectors": 12, "frequency_cm-1": 33, "speed_km_per_s": 3.8, "lifetime_ps": 33, "percent_of_heat": 1.9}, {"branch": 2, "at": "q = (2/17, 0, 0)", "equivalent_wavevectors": 6, "frequency_cm-1": 13, "speed_km_per_s": 2.1, "lifetime_ps": 160, "percent_of_heat": 1.7}], "heat_capacity_weighted_anharmonic_linewidth_percent_of_frequency": 0.99, "cubic_forces_at_classical_thermal_displacements_percent_of_harmonic": 16, "four_phonon_percent_of_heat_carrying_phonons_scattering": 8, "tunnelling_percent_of_conductivity": 1}, "ground_state": {"method": "r²SCAN", "program": "our DFT code", "energy_above_hull_meV_per_atom": 0, "magnetic_order_without_4f_moments": "none"}, "notes_on_the_results": {"notes": ["The conductivity would be 9% higher without four-phonon scattering, and 1% higher in the relaxation-time approximation.", "Our own correction for the longest sound waves, which phono3py's mesh samples poorly, gives 8% of the conductivity.", "By the fitted force constants, the lowest optical mode at Γ is 123 cm⁻¹, with 54% of its kinetic energy on Pt and 38% on Sb; and the lowest mode of the waves that double the cell, at L, is 64 cm⁻¹, moving the atoms mostly across the wavevector, with 70% of its kinetic energy on Pt and 25% on Tb. A mode can be low because its atoms are heavy, so these shares needn't show which atom is held most loosely.", "A separate calculation of its harmonic spectrum, by frozen waves, found no imaginary mode at its own wavevectors.", "The remaining notes are on the crystal's structure and ground state.", "Without spin–orbit coupling, a narrow gap in r²SCAN of a compound of Sb, Te, Hg or Tl can be too wide as well as too narrow."]}, "run_times": {"this_property": ["Drawing of randomly displaced supercells: 1 s on 4 vCPUs (AMD EPYC).", "Our DFT code, r²SCAN single point, 76 runs: from 12 s (18 atoms, 48 k-points) to 84 s (30 atoms, 80 k-points) on 16 vCPUs (AMD EPYC), summing to 38 min.", "Our DFT code, r²SCAN single point, 6 runs (18 atoms, 36 k-points): 30 to 52 s each on 4 vCPUs (AMD EPYC), summing to 3.6 min.", "Our DFT code, r²SCAN DFPT permittivity and Born charges with their ground state (3 atoms, 8×8×8 k-mesh, 10×10×10 non-uniform k-mesh for the field's response in a reduced basis): 86 s on 4 vCPUs (AMD EPYC).", "phono3py and FourPhonon, phonon Boltzmann transport with three-phonon scattering and randomly sampled four-phonon processes, after a fit of force constants to given forces (3 atoms, 4,913 three-phonon q-points): 80 s on 16 vCPUs (Intel Xeon).", "Together these used 11 vCPU-hours."]}}